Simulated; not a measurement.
{"material": "amorphous Ti₆₂N₂₆Zn₁₂", "nominal_atomic_percent": {"N": 26.0, "Ti": 62.0, "Zn": 12.0}, "how_its_cells_were_made": "The learned potential PET-MAD-S 1.6 cooled 6 melts of about 100 atoms (starting temperature 2800 to 3200 K) at 65 to 540 K/ps, with its pressure corrected to DFT's, to 45% of their starting temperature, and then to 300 K in a few ps. VASP, in r²SCAN at one k-point, without spin, then relaxed each glass's atoms and volume at 0 K. Springs keep nitrogen atoms from pairing while a cell is hot, so a real melt might lose that nitrogen as gas. So fast a quench leaves more disorder than a real glass has, and the composition may really crystallise or unmix.", "cell": "Number 3 of 6. One cell's values scatter about the glass's.", "atoms_in_the_cell": {"N": 26, "Ti": 62, "Zn": 12}, "structure": {"method": "A learned potential's quench, relaxed in r²SCAN by VASP.", "cubic_cell_side_angstrom": 11.049, "positions_angstrom": {"N": [[6.13, 4.61, 8.24], [4.03, 3.46, 10.32], [2.91, 10.99, 9.22], [2.21, 7.26, 7.54], [6.38, 8.33, 0.18], [2.74, 3.46, 6.88], [6.86, 7.91, 3.16], [2.12, 1.0, 5.8], [0.49, 10.45, 10.82], [6.51, 2.47, 2.63], [3.71, 6.36, 0.07], [7.49, 2.35, 8.58], [9.15, 9.07, 9.67], [10.79, 0.76, 7.53], [3.88, 9.02, 1.28], [7.27, 5.24, 3.29], [6.12, 10.46, 2.61], [4.04, 3.05, 3.19], [7.46, 10.65, 0.26], [6.28, 4.86, 0.43], [1.44, 7.89, 0.19], [0.44, 7.01, 5.66], [9.27, 6.64, 4.41], [1.57, 5.7, 2.09], [5.03, 8.65, 8.38], [1.31, 4.97, 10.12]], "Ti": [[9.43, 10.74, 10.81], [2.31, 7.94, 5.49], [7.43, 0.86, 1.92], [7.24, 0.66, 7.44], [4.9, 10.68, 8.95], [10.83, 5.02, 8.78], [0.44, 0.63, 1.28], [0.86, 10.56, 6.38], [9.74, 2.14, 3.03], [0.32, 7.9, 7.51], [7.25, 9.79, 4.26], [3.2, 10.58, 4.98], [2.51, 2.27, 2.15], [2.46, 9.68, 10.91], [7.55, 3.69, 6.96], [5.41, 8.8, 6.41], [8.98, 4.56, 4.23], [2.19, 6.75, 9.6], [9.64, 10.8, 3.39], [2.59, 3.83, 8.84], [9.67, 1.19, 5.87], [7.16, 6.79, 4.79], [5.78, 3.94, 3.93], [9.65, 6.15, 6.34], [3.1, 2.66, 5.0], [2.78, 7.33, 1.53], [7.17, 9.29, 9.55], [7.29, 6.57, 10.93], [5.34, 2.71, 8.83], [5.34, 10.31, 0.7], [10.16, 8.54, 4.98], [2.8, 9.2, 8.1], [0.34, 6.28, 0.61], [0.96, 1.07, 4.06], [0.2, 4.06, 2.1], [0.53, 3.05, 10.62], [8.69, 6.67, 2.49], [1.62, 5.4, 6.5], [4.67, 7.96, 10.28], [4.08, 6.9, 7.63], [11.03, 8.68, 10.15], [1.02, 2.31, 6.99], [2.7, 4.63, 0.52], [7.46, 4.05, 9.77], [5.04, 1.14, 3.27], [5.08, 3.26, 1.13], [0.94, 0.42, 9.2], [4.87, 8.92, 3.17], [7.54, 9.05, 1.6], [4.9, 5.22, 9.94], [3.34, 1.57, 10.55], [3.09, 4.87, 3.27], [0.34, 6.36, 3.74], [4.56, 4.42, 6.82], [5.78, 6.17, 2.14], [7.0, 1.12, 10.14], [3.32, 1.23, 7.55], [9.56, 10.2, 7.96], [9.49, 1.95, 8.63], [9.09, 7.16, 8.98], [7.61, 3.96, 1.75], [6.69, 6.51, 8.06]], "Zn": [[4.48, 6.44, 4.91], [0.57, 3.7, 4.58], [5.49, 0.07, 5.69], [9.23, 2.33, 0.38], [7.52, 1.74, 4.62], [5.55, 2.32, 6.0], [10.09, 3.73, 6.55], [9.43, 4.87, 0.1], [1.2, 9.44, 3.52], [10.35, 8.66, 2.0], [2.92, 10.79, 2.24], [8.01, 8.5, 6.74]]}}, "density": {"method": "The volume that VASP's r²SCAN gave after the learned potential's quench.", "known_error": "Against 31 measured amorphous metals it was 3% high on average, and its root-mean-square error in a change was 9%.", "g_per_cm3": 5.07}, "resistivity": {"method": "Calculated by the Kubo–Greenwood formula, in r²SCAN without spin, by our plane-wave PAW DFT code, at 500 eV on a shifted 3×3×3 mesh. The formula's delta function is broadened to a half-width of 0.1 eV at 1/e of its height. The conductivity is averaged over the axes. The structure is VASP's relaxed one, with no thermal motion, so the temperature enters only by the Fermi function. Spin–orbit coupling, localisation beyond the cell, and a real sample's impurities, voids and surfaces are left out.", "known_error": "It narrowly missed our bar on 93 measured amorphous metals with under 40% of Mn, Fe and Co. It was about 10% low on average, and the root-mean-square error of the logarithm was 26% (32% among films), against 53% for one constant. By a split made afterwards, the 71 that are based on transition metals give 21% against 28%, with 83% of clearly different pairs in the right order, where our bar is 85%. All ten that measure over 300 µΩ cm came out at 0.4 to 0.7 of that. Only one of the 93 held nitrogen, and none was a boride or phosphide of an early transition metal.", "cautions": ["Some of these results are doubtful; see the notes after them."], "at_300_k_microohm_cm": 245.0, "at_other_broadenings_microohm_cm": {"0.05 eV": 261.0, "0.2 eV": 236.0, "0.4 eV": 217.0}, "notes_on_the_results": {"cautions": ["In this cell, Bragg reflections are stronger than in most of our glasses, and such partial order can lower the resistivity.", "In this cell, the program found no broadening at which the conductivity is level at 300 K.", "The ten checked alloys that were calculated at over 200 µΩ cm came out at 0.5 to 1.4 of their measured values, and mostly too low."]}}, "density_of_states": {"method": "Our sums over the same levels, in r²SCAN without spin, by our plane-wave PAW DFT code, each broadened by exp(−x²/s²) with s = 0.15 eV, and counting both spins.", "known_error": "It wasn't checked against measurements. A measured Sommerfeld coefficient is larger than the bare one, by the electrons' coupling to vibrations and spins.", "at_the_fermi_level_per_ev_and_atom": 0.65}, "run_times": ["r²SCAN ground state and Kubo–Greenwood sums in our DFT code (100 atoms): 169 s on 16 vCPUs (AMD EPYC)."]}